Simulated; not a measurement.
{"formula": "HgCdTe2", "space_group": "P-4m2", "property": "vacancy", "of": {"defect": "Hg vacancy", "charge": 0}, "method": {"name": "r²SCAN+rVV10 supercell, relaxed in a fixed cell", "program": "dft", "known_error": "In 25 pure metals the vacancy's energy was 0.3 eV from the measured one on average and up to 1.1 eV off, and five vacancies other than O's in compounds with a gap were 0.2 to 1.1 eV too low; no alloy or metallic compound was checked, and of magnetic compounds only two oxides, whose O vacancies were 0.3 and 0.9 eV too high."}, "notes": ["It is in a supercell of 64 atoms that repeats every 13.1 Å.", "In the compound the chemical potential of Hg is at most its element's, and wherever it is lower, the vacancy costs less by as much.", "A hybrid might put the form with bonded anions lowest, since a functional without exact exchange favours holes that are spread out. HSE with 34.5% exact exchange and spin–orbit coupling puts the Te–Te pair of CdTe's Cd vacancy 0.52 eV under the tetrahedral form (Kavanagh et al., arXiv:2103.00984).", "This functional tends to spread holes that may really be localised, with a distortion and a deep level, and no starting structure was made to localise a single one.", "Only the neutral defect was calculated, though in a crystal with a gap a charged one may cost less.", "The values leave out spin–orbit coupling.", "The remaining notes are on the crystal's structure and ground state.", "The ground state's two gaps alone don't show whether spin–orbit coupling has inverted the bands.", "With spin–orbit coupling a gap in r²SCAN+rVV10 is usually too narrow, unless the bands are inverted, so it needn't be nearer the real one than the gap without."], "caution": "Some of these results are doubtful; see the notes after them.", "values": {"formation_energy_with_its_atom_put_in_its_element_eV": 1.49, "the_same_with_no_atom_moved_eV": 2.09, "element_as": "solid Hg (space group R-3m)", "change_of_net_moment_muB": 0.0}, "structure": {"cell": {"a": 4.615, "c": 6.511}, "sites": [["Hg", "1a", 0, 0, 0], ["Cd", "1c", 0.5, 0.5, 0.5], ["Te", "2g", 0, 0.5, 0.2511]], "relaxed_in": "r²SCAN+rVV10", "starting_structure": "an ordered model of a disordered alloy, made by putting other elements into a structure from the Materials Project or the Crystallography Open Database and relaxing it with the learned potential PET-OMat"}, "ground_state": {"method": "r²SCAN+rVV10", "program": "dft", "energy_above_hull_meV_per_atom": 5, "magnetic_order": "none"}, "notes_on_the_results": {"notes": ["Relaxing moves the nearest atoms: 4 Te by 0.33 Å inwards.", "The crystal's gap in r²SCAN+rVV10 is 0.30 eV, and the vacancy leaves 2.0 holes in the valence band or near it. Electrons or holes crowd the band of so small a cell, and an estimate of that, 0.19 eV, has been taken off the energy. Even so, the vacancy's energy can lie 0.5 eV from a lone one's.", "A learned potential (PET-OMat) gave DFT its first guess, and found no other low minimum by pushing the atoms around this vacancy. From the undistorted crystal, DFT reached the same energy. Two further starting structures for DFT had a new bond between two of the vacancy's anions. Those gave no clearly lower form. Also relaxed: the same site from a starting structure with bonded anions, 0.19 eV higher (its largest move is Te's 0.90 Å and its shortest new contact is Te–Te at 2.81 Å); the same site from a starting structure with bonded anions, 0.56 eV higher (its largest move is Te's 0.90 Å and its shortest new contact is Te–Te at 2.81 Å).", "The remaining notes are on the crystal's structure and ground state.", "In r²SCAN+rVV10, a gap as narrow as this crystal's is often half the real one, or less."]}, "run_times": {"this_property": ["The learned potential PET-OMat, relaxations of a supercell with a vacancy (63 atoms, 1 defect position): 26 s on 16 vCPUs (AMD EPYC).", "r²SCAN+rVV10 relaxation in a fixed cell, 5 runs (9 k-points): from 75 s (64 atoms, 5 steps) to 3.5 min (63 atoms, 7 steps) on 16 vCPUs (AMD EPYC), summing to 11 min.", "r²SCAN+rVV10 single point, 10 runs (63 atoms): from 49 s (9 k-points) to 2.3 min (9 k-points, spin-polarised) on 16 vCPUs (AMD EPYC), summing to 16 min.", "r²SCAN+rVV10 single point, 2 runs: 14 s (4 atoms, 144 k-points) and 2.7 min (63 atoms, 16 k-points) on 4 vCPUs.", "Together these used 7.5 vCPU-hours.", "Its runs, timed or not, include those on the perfect crystal, but not any shared ones behind its element's energy."]}}